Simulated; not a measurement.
{"formula": "KLaAg2Sb2", "space_group": "P-3m1", "property": "effective masses", "method": {"name": "r²SCAN+rVV10 without spin–orbit coupling or phonons, as the bare bands' conductivity masses, averaged over each edge's carriers at 300 K", "program": "The DFT code and BoltzTraP2 26.3.1", "known_error": "In our tests on two lead chalcogenides, of whose gaps spin–orbit coupling takes much, masses without it were about four times the measured ones or more."}, "notes": ["A carrier's mass is the harmonic mean over directions.", "The distance to the next band is the least at one k-point, among the states within 0.1 eV of the edge.", "Spin–orbit coupling splits a degenerate valence top, and can make the holes' density-of-states mass lighter.", "The remaining notes are on the crystal's structure and ground state.", "With spin–orbit coupling a gap in r²SCAN+rVV10 is usually too narrow, so it needn't be nearer the real one than the gap without."], "caution": "Some of these results are doubtful; see the notes after them.", "structure": {"cell": {"a": 4.75, "c": 8.848}, "sites": [["K", "1a", 0, 0, 0], ["La", "1b", 0, 0, 0.5], ["Ag", "2d", "1/3", "2/3", 0.2704], ["Sb", "2d", "1/3", "2/3", 0.7178]], "relaxed_in": "r²SCAN+rVV10", "starting_structure": "a guess, made by putting other elements into another crystal's structure, and relaxing or resizing it with learned potentials"}, "values": {"electron_mass_mₑ": 0.62, "electron_masses_by_direction_mₑ": {"in the ab plane": 0.54, "along c": 0.87}, "electron_density_of_states_mass_mₑ": 1.6, "effective_density_of_conduction_states_at_300_K_per_cm3": 4.9e+19, "conduction_bottom_at": "L", "distance_to_the_next_conduction_band_eV": 1.18, "hole_mass_mₑ": 0.18, "hole_masses_by_direction_mₑ": {"in the ab plane": 0.12, "along c": 2.7}, "hole_density_of_states_mass_mₑ": 0.49, "effective_density_of_valence_states_at_300_K_per_cm3": 8.7e+18, "valence_top_at": "Γ", "distance_to_the_next_valence_band_eV": 0.0}, "ground_state": {"method": "r²SCAN+rVV10", "program": "dft", "energy_above_hull_meV_per_atom": 0, "magnetic_order": "none"}, "notes_on_the_results": {"notes": ["Spin–orbit coupling, which is left out, takes much of HSE06's gap, so the real masses may be far from these, and even several times lighter.", "Two bands meet at the valence top, to within 5 meV.", "With spin–orbit coupling HSE06 leaves little or no gap, so the real crystal may be a semimetal without these band edges.", "The remaining notes are on the crystal's structure and ground state.", "In r²SCAN+rVV10, a gap as narrow as this crystal's is often half the real one, or less.", "Spin–orbit coupling takes the ground state's density of states at the Fermi level from 0.00 to 0.02 per eV per atom."]}, "run_times": {"this_property": ["r²SCAN+rVV10 single point with band energies (6 atoms, 196 k-points, bands at 44 k-points): 10 s on 4 vCPUs (AMD EPYC).", "r²SCAN+rVV10 single point with band energies, 5 runs (6 atoms, 196 k-points): from 4 s (bands at 158 k-points) to 6 s (bands at 255 k-points) on 16 vCPUs, summing to 23 s.", "BoltzTraP2, band interpolation and Boltzmann transport (6 atoms, 3 bands, 575 irreducible k-points): 29 s on 4 vCPUs (AMD EPYC).", "Together these used 8.7 vCPU-minutes."]}}